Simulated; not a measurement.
{"formula": "Ba3Bi2O8", "space_group": "R-3m", "property": "Bader charges", "method": {"name": "r²SCAN, with Bader's analysis of the density", "program": "our DFT code", "known_error": "In our tests on over 100 crystals, our DFT code's and VASP's mean charges of an element differed by 0.01 e in the median, and by about 0.3 e at most, in perchlorates, where our DFT code's match a calculation with all the electrons."}, "notes": ["A Bader charge is not an oxidation state: in a salt it's usually smaller, and in an alloy it also counts how the atoms share the space.", "Our own script averages the atoms' charges, and gives any maximum of the density on a bond between two like atoms of a non-metal or metalloid to those atoms.", "The values leave out spin–orbit coupling.", "The remaining notes are on the crystal's structure and ground state.", "The gap in r²SCAN is typically 20 to 30% too narrow, by our tests."], "values": {"mean_charges_e": {"Ba": 1.64, "Bi": 2.33, "O": -1.2}, "mean_basin_volumes_Å3": {"Ba": 24.4, "Bi": 16.9, "O": 16.8}}, "structure": {"cell": {"a": 6.215, "c": 21.662}, "sites": [["Ba", "3a", 0, 0, 0], ["Ba", "6c", 0, 0, 0.199], ["Bi", "6c", 0, 0, 0.406], ["O", "6c", 0, 0, 0.3144], ["O", "18h", 0.1579, 0.8421, 0.1024]], "relaxed_in": "r²SCAN", "starting_structure": "a calculated one from the Open Quantum Materials Database"}, "ground_state": {"method": "r²SCAN", "program": "our DFT code", "energy_above_hull_meV_per_atom": 99, "magnetic_order": "none"}, "run_times": {"this_property": ["Our DFT code, r²SCAN single point with Bader charges (13 atoms, 196 k-points): 12 s on 4 vCPUs (AMD EPYC)."]}}